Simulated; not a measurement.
{"formula": "Dy2Te4O11", "space_group": "C2/c", "property": "elastic stiffness", "method": {"name": "r²SCAN, from the stresses under strains of about 1% with the atoms relaxed, at 0 K", "program": "our DFT code", "known_error": "In our tests of r²SCAN on semiconductors and insulators without moments, the bulk modulus was typically 6% from the measured one (167 crystals), and the shear modulus 4%, mostly too high (57)."}, "notes": ["The constants are the independent ones, in Voigt's notation, with x along a and y in the plane of a and b.", "The first three moduli are a polycrystal's, as Hill's means of Reuss's and Voigt's bounds, and they give the sound speeds and the Debye temperature. The hydrostatic bulk modulus is a single crystal's, in the limit of zero pressure. The minimum conductivity is Cahill's estimate of what vibrations alone would carry in the same solid fully disordered, at high temperature, and isn't the crystal's.", "An elastically stable crystal can still have unstable vibrations.", "With 4f held in the core, any softening from those electrons' order or their response to a strain is left out. In our tests on 19 such crystals of trivalent lanthanides, eight of them elements, the bulk modulus was typically 4% from the measured one.", "The values leave out spin–orbit coupling.", "The remaining notes are on the crystal's structure and ground state.", "Dy is calculated as trivalent, with its 4f electrons held in the core, so their moment and levels are left out. Its PAW file is pslibrary's, regenerated with an added f projector that was set by agreement with VASP.", "The gap in r²SCAN is usually too narrow, but the 4f levels that are left out, above all Pr's and Tb's, can really lie inside a wide gap, and make the real one narrower still.", "The ground state's values with spin–orbit coupling are our DFT code's without it, plus the changes that VASP finds in r²SCAN, since our DFT code can't add it with our PAW files that hold 4f electrons in the core."], "values": {"bulk_modulus_GPa": 63.3, "shear_modulus_GPa": 42.5, "young_modulus_GPa": 104, "poisson_ratio": 0.23, "elastically_stable": true, "elastic_constants_GPa": {"C11": 167, "C12": 36.1, "C13": 44.2, "C22": 128, "C23": 44.4, "C33": 80.5, "C44": 42.1, "C55": 51.7, "C66": 52.9, "C15": -18.7, "C25": -10.3, "C35": -23.7, "C46": -13.5}, "density_g_per_cm3": 6.82, "hydrostatic_bulk_modulus_GPa": 57.1, "bulk_modulus_bounds_GPa": [57.1, 69.5], "shear_modulus_bounds_GPa": [38.8, 46.1], "universal_anisotropy_index": 1.2, "bulk_over_shear_modulus": 1.49, "young_moduli_along_x_y_z_GPa": [141, 103, 52.9], "linear_compressibilities_along_x_y_z_per_TPa": [3.11, 3.79, 10.6], "longitudinal_sound_speed_km_per_s": 4.19, "transverse_sound_speed_km_per_s": 2.5, "mean_sound_speed_km_per_s": 2.76, "debye_temperature_K": 337, "minimum_lattice_thermal_conductivity_W_per_m_K": 0.86}, "structure": {"cell": {"a": 12.385, "b": 5.123, "c": 16.126, "beta": 105.69}, "sites": [["Dy", "8f", 0.1184, 0.2481, 0.0364], ["Te", "8f", 0.121, 0.2208, 0.6983], ["Te", "8f", 0.1288, 0.2191, 0.3745], ["O", "4e", 0, 0.6516, 0.25], ["O", "8f", 0.0238, 0.082, 0.5955], ["O", "8f", 0.0704, 0.39, 0.4555], ["O", "8f", 0.1466, 0.4439, 0.1669], ["O", "8f", 0.208, 0.0454, 0.9465], ["O", "8f", 0.2465, 0.0636, 0.6259]], "relaxed_in": "r²SCAN", "starting_structure": "a measured one from the Crystallography Open Database"}, "ground_state": {"method": "r²SCAN", "program": "our DFT code", "energy_above_hull_meV_per_atom": 0, "magnetic_order_without_4f_moments": "none"}, "run_times": {"this_property": ["Our DFT code, r²SCAN relaxation in a fixed cell for the elastic constants, 9 runs (34 atoms, 48 k-points): from 28 s (7 steps) to 2.3 min (8 steps) on 16 vCPUs, summing to 9.9 min."]}}